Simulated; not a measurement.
{"formula": "SiSeS", "space_group": "Ima2", "property": "orbital make-up of the electronic states", "method": {"name": "r²SCAN+rVV10, with Löwdin's projections of the states", "program": "our DFT code", "known_error": "In our tests on 61 crystals, our DFT code and VASP agreed within 0.05 eV on a centre and 1 point on a share nine times in ten, but another choice of orbitals often changes a share by 10 to 60% of itself, and typically moves a centre by 0.1 eV, or by 0.3 for an early metal's d and 0.7 for a metal's p."}, "notes": ["Our DFT code projects the states on free atoms' orbitals, made orthogonal by Löwdin's method, and our own script averages over energy, so counts and shares are approximate.", "A shell's centre is the mean energy of the middle 80% of its filled states, over all its element's atoms, and its marks are the means around their 10% and 90% points. Its count includes its share of the bonds, so a formally empty shell has one too.", "Energies are from the valence-band top, and states are counted down to −17 eV. A shell may have gaps between its marks, so its centre is a mean and needn't be a level. Weight in a distant band can pull a mark far out, and the centre too.", "The shares of the highest filled and the lowest empty state are means over any states that are degenerate with them. Those within 0.3 eV can differ, since a flatter band nearby can outweigh that state.", "These states are calculated without spin–orbit coupling, which would split Se 4p.", "The remaining notes are on the crystal's structure and ground state.", "The gap in r²SCAN+rVV10 is typically 20 to 30% too narrow, by our tests."], "caution": "Some of these results are doubtful; see the notes after them.", "structure": {"cell": {"a": 5.672, "b": 5.731, "c": 9.7}, "sites": [["Si", "4a", 0, 0, 0], ["Se", "4b", 0.25, 0.2289, 0.1238], ["S", "4b", 0.25, 0.6974, 0.383]], "relaxed_in": "r²SCAN+rVV10", "starting_structure": "a calculated one from the Open Quantum Materials Database"}, "values": {"filled_shells": {"Si 3p": {"electrons_per_atom": 2.2, "centre_eV": null, "lower_mark_eV": null, "upper_mark_eV": -2.3}, "Se 4p": {"electrons_per_atom": 4.4, "centre_eV": -2.23, "lower_mark_eV": -5.7, "upper_mark_eV": -0.5}, "S 3p": {"electrons_per_atom": 4.5, "centre_eV": -2.84, "lower_mark_eV": -6.2, "upper_mark_eV": -0.9}}, "shares_within_0.3_eV_of_the_valence_band_top_percent": {"Se 4p": 63, "S 3p": 35, "the rest": 1}, "shares_within_0.3_eV_of_the_conduction_band_bottom_percent": {"Se 4p": 27, "S 3p": 19, "Si 3p": 10, "the rest": 43}, "shares_of_the_highest_filled_state_percent": {"Se 4p": 60, "S 3p": 39, "the rest": 1}, "shares_of_the_lowest_empty_state_percent": {"Se 4p": 32, "S 3p": 20, "Si 3p": 1, "the rest": 46}}, "ground_state": {"method": "r²SCAN+rVV10", "program": "our DFT code", "energy_above_hull_meV_per_atom": 15, "magnetic_order": "none"}, "notes_on_the_results": {"notes": ["Part of Si 3p lies far down, among the s bands, which pull its lower mark down to −13.5 eV, and can pull its centre too, which comes out at −6.44 eV, so neither is given as a value.", "The rest of the states lies in shells that aren't named, such as most elements' outer s, or in no orbital, as between the atoms. At the conduction-band bottom it is so large that the named shells are a poor description."]}, "run_times": {"this_property": ["Our DFT code, r²SCAN+rVV10 single point with density of states (6 atoms, 5×5×5 k-mesh, 12×12×12 k-mesh for the density of states): 20 s on 16 vCPUs (AMD EPYC)."]}}